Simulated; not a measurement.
{"series": "decomposition of an adsorbed fragment, as the crystal changes (reaction: PH* → P* + H*; face: (001)-2×1; cover of the other sites: none; site: the two atoms of one dimer, bridged)", "what_changes": "the crystal", "about": "These values are gathered from the members' own records, and the series may have further members that aren't given here. A pair of members is compared in the methods that have both. The methods disagree on it if two put it in opposite orders, each by more than any stated margin, and it's otherwise too close to tell if one is within that margin. Signs are counted likewise. A percentage is null where the mean size is within the margin. Agreement between methods doesn't show that they're right.", "quantities": [{"quantity": "the barrier from the lowest earlier minimum on the surface to the saddle, in eV", "methods_and_checks": ["Plane-wave PAW DFT on slabs in the DFT code, with no zero-point terms. A learned potential proposed the structures, r²SCAN+rVV10 converged them, and any other method is a single point on those. This sort of step missed our check against measurements. Against a barrier that we estimated from the measured lifetime of SiH₃ on Si(001) and an assumed prefactor, with zero-point terms added and the lowest of our mechanisms, r²SCAN+rVV10 was 0.34 eV too low (36% of its size). On the same structures the error was 0.34 eV (37%) in HSE06-D3(BJ), 0.53 eV (56%) in rev-vdW-DF2, 0.40 eV (43%) in RPBE. RPBE has no dispersion term, so can put a state that dispersion binds, as it does a large adsorbed molecule, far too high. The methods' agreement is therefore also counted without it."], "members": [{"member": "Ge, bridging the two atoms of one dimer (Ge and Ge)", "note": "Its own record lists a doubt.", "r²SCAN+rVV10": 1.24, "HSE06-D3(BJ)": 1.32, "rev-vdW-DF2": 1.06, "RPBE": 1.08}, {"member": "Si, bridging the two atoms of one dimer (Si and Si)", "note": "Its own record lists a doubt.", "r²SCAN+rVV10": 0.91, "HSE06-D3(BJ)": 1.09, "rev-vdW-DF2": 0.86, "RPBE": 0.89}], "agreement": {"margin": 0.03, "all methods but RPBE": {"on_each_member's_sign": {"agree": 2, "disagree": 0}, "on_each_pair's_order": {"agree": 1, "disagree": 0}}, "all methods": {"on_each_member's_sign": {"agree": 2, "disagree": 0}, "on_each_pair's_order": {"agree": 1, "disagree": 0}}, "HSE06-D3(BJ) against r²SCAN+rVV10": {"on_each_member's_sign": {"agree": 2, "disagree": 0}, "on_each_pair's_order": {"agree": 1, "disagree": 0}, "mean_difference": 0.13, "mean_absolute_difference_as_percent_of_the_mean_size": 12.1, "mean_absolute_difference_in_changes_between_members_as_percent_of_their_mean_size": 30.3}, "rev-vdW-DF2 against r²SCAN+rVV10": {"on_each_member's_sign": {"agree": 2, "disagree": 0}, "on_each_pair's_order": {"agree": 1, "disagree": 0}, "mean_difference": -0.115, "mean_absolute_difference_as_percent_of_the_mean_size": 10.7, "mean_absolute_difference_in_changes_between_members_as_percent_of_their_mean_size": 39.4}, "RPBE against r²SCAN+rVV10": {"on_each_member's_sign": {"agree": 2, "disagree": 0}, "on_each_pair's_order": {"agree": 1, "disagree": 0}, "mean_difference": -0.09, "mean_absolute_difference_as_percent_of_the_mean_size": 8.4, "mean_absolute_difference_in_changes_between_members_as_percent_of_their_mean_size": 42.4}}}, {"quantity": "the largest rise on the whole way from the reactants to the products, any desorption included, in eV", "methods_and_checks": ["Plane-wave PAW DFT on slabs in the DFT code, with no zero-point terms. A learned potential proposed the structures, r²SCAN+rVV10 converged them, and any other method is a single point on those. This sort of step missed our check against measurements. Against a barrier that we estimated from the measured lifetime of SiH₃ on Si(001) and an assumed prefactor, with zero-point terms added and the lowest of our mechanisms, r²SCAN+rVV10 was 0.34 eV too low (36% of its size). On the same structures the error was 0.34 eV (37%) in HSE06-D3(BJ), 0.53 eV (56%) in rev-vdW-DF2, 0.40 eV (43%) in RPBE. RPBE has no dispersion term, so can put a state that dispersion binds, as it does a large adsorbed molecule, far too high. The methods' agreement is therefore also counted without it."], "members": [{"member": "Ge, bridging the two atoms of one dimer (Ge and Ge)", "note": "Its own record lists a doubt.", "r²SCAN+rVV10": 1.24, "HSE06-D3(BJ)": 1.32, "rev-vdW-DF2": 1.06, "RPBE": 1.08}, {"member": "Si, bridging the two atoms of one dimer (Si and Si)", "note": "Its own record lists a doubt.", "r²SCAN+rVV10": 0.91, "HSE06-D3(BJ)": 1.09, "rev-vdW-DF2": 0.86, "RPBE": 0.89}], "agreement": {"margin": 0.03, "all methods but RPBE": {"on_each_member's_sign": {"agree": 2, "disagree": 0}, "on_each_pair's_order": {"agree": 1, "disagree": 0}}, "all methods": {"on_each_member's_sign": {"agree": 2, "disagree": 0}, "on_each_pair's_order": {"agree": 1, "disagree": 0}}, "HSE06-D3(BJ) against r²SCAN+rVV10": {"on_each_member's_sign": {"agree": 2, "disagree": 0}, "on_each_pair's_order": {"agree": 1, "disagree": 0}, "mean_difference": 0.13, "mean_absolute_difference_as_percent_of_the_mean_size": 12.1, "mean_absolute_difference_in_changes_between_members_as_percent_of_their_mean_size": 30.3}, "rev-vdW-DF2 against r²SCAN+rVV10": {"on_each_member's_sign": {"agree": 2, "disagree": 0}, "on_each_pair's_order": {"agree": 1, "disagree": 0}, "mean_difference": -0.115, "mean_absolute_difference_as_percent_of_the_mean_size": 10.7, "mean_absolute_difference_in_changes_between_members_as_percent_of_their_mean_size": 39.4}, "RPBE against r²SCAN+rVV10": {"on_each_member's_sign": {"agree": 2, "disagree": 0}, "on_each_pair's_order": {"agree": 1, "disagree": 0}, "mean_difference": -0.09, "mean_absolute_difference_as_percent_of_the_mean_size": 8.4, "mean_absolute_difference_in_changes_between_members_as_percent_of_their_mean_size": 42.4}}}, {"quantity": "the reaction energy, in eV", "methods_and_checks": ["Plane-wave PAW DFT on slabs in the DFT code, with no zero-point terms. A learned potential proposed the structures, r²SCAN+rVV10 converged them, and any other method is a single point on those. This sort of step missed our check against measurements. Against a barrier that we estimated from the measured lifetime of SiH₃ on Si(001) and an assumed prefactor, with zero-point terms added and the lowest of our mechanisms, r²SCAN+rVV10 was 0.34 eV too low (36% of its size). On the same structures the error was 0.34 eV (37%) in HSE06-D3(BJ), 0.53 eV (56%) in rev-vdW-DF2, 0.40 eV (43%) in RPBE. RPBE has no dispersion term, so can put a state that dispersion binds, as it does a large adsorbed molecule, far too high. The methods' agreement is therefore also counted without it."], "members": [{"member": "Ge, bridging the two atoms of one dimer (Ge and Ge)", "note": "Its own record lists a doubt.", "r²SCAN+rVV10": 0.27, "HSE06-D3(BJ)": 0.32, "rev-vdW-DF2": 0.19, "RPBE": 0.26}, {"member": "Si, bridging the two atoms of one dimer (Si and Si)", "note": "Its own record lists a doubt.", "r²SCAN+rVV10": -0.05, "HSE06-D3(BJ)": 0.12, "rev-vdW-DF2": 0.11, "RPBE": 0.11}], "agreement": {"margin": 0.03, "all methods but RPBE": {"on_each_member's_sign": {"agree": 1, "disagree": 1}, "on_each_pair's_order": {"agree": 1, "disagree": 0}}, "all methods": {"on_each_member's_sign": {"agree": 1, "disagree": 1}, "on_each_pair's_order": {"agree": 1, "disagree": 0}}, "HSE06-D3(BJ) against r²SCAN+rVV10": {"on_each_member's_sign": {"agree": 1, "disagree": 1}, "on_each_pair's_order": {"agree": 1, "disagree": 0}, "mean_difference": 0.11, "mean_absolute_difference_as_percent_of_the_mean_size": 68.7, "mean_absolute_difference_in_changes_between_members_as_percent_of_their_mean_size": 37.5}, "rev-vdW-DF2 against r²SCAN+rVV10": {"on_each_member's_sign": {"agree": 1, "disagree": 1}, "on_each_pair's_order": {"agree": 1, "disagree": 0}, "mean_difference": 0.04, "mean_absolute_difference_as_percent_of_the_mean_size": 75.0, "mean_absolute_difference_in_changes_between_members_as_percent_of_their_mean_size": 75.0}, "RPBE against r²SCAN+rVV10": {"on_each_member's_sign": {"agree": 1, "disagree": 1}, "on_each_pair's_order": {"agree": 1, "disagree": 0}, "mean_difference": 0.075, "mean_absolute_difference_as_percent_of_the_mean_size": 53.1, "mean_absolute_difference_in_changes_between_members_as_percent_of_their_mean_size": 53.1}}}]}